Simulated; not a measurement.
{"formula": "K2SbCl5", "space_group": "P2_1/c", "property": "Mössbauer parameters", "of": {"nucleus": "121Sb"}, "method": {"name": "r²SCAN+rVV10", "program": "dft", "known_error": "In our tests its isomer shifts missed 16 measured ones by 0.5 mm/s on average, and its quadrupole couplings missed 83 measured ones of various elements, three of them Sb's, by 10% in the median."}, "notes": ["The parameters are for atoms at rest. Velocities are for the γ ray of 37.13 keV. The coupling is eQVzz, for the ground level's tabulated quadrupole moment Q of −543 mb (Stone, IAEA, INDC(NDS)-0833, 2021).", "The isomer shift is against InSb, from the density at the nucleus by a straight line that is fitted to the measured shifts of 16 sites. In our tests that line put InSb itself at +0.47 mm/s, and not at zero. How well it ranks similar crystals hasn't been tested.", "Spin–orbit coupling is left out, which can move the gradients at and beside Sb. In our tests it moved some heavy elements' by next to nothing, and Bi's in Bi₂Se₃ by over half.", "The remaining notes are on the crystal's structure and ground state.", "The gap of a halide in r²SCAN+rVV10 is typically 25 to 35% too narrow, by our tests."], "structure": {"cell": {"a": 8.833, "b": 12.242, "c": 8.819, "beta": 110.81}, "sites": [["K", "4e", 0.1223, 0.1267, 0.1565], ["K", "4e", 0.3163, 0.6738, 0.9107], ["Sb", "4e", 0.3177, 0.0074, 0.7998], ["Cl", "4e", 0.0791, 0.1387, 0.7877], ["Cl", "4e", 0.1116, 0.6181, 0.1417], ["Cl", "4e", 0.2594, 0.5953, 0.5525], ["Cl", "4e", 0.3288, 0.0769, 0.5326], ["Cl", "4e", 0.4855, 0.1547, 0.2017]], "relaxed_in": "r²SCAN+rVV10", "starting_structure": "a calculated one from the Materials Project"}, "values": {"sites": {"Sb": {"isomer_shift_mm_per_s": -7.72, "quadrupole_coupling_mm_per_s": 6.53, "Vzz_1e21_V_per_m2": -14.9, "asymmetry": 0.12, "Vzz_axis": "at 16° to its shortest bond (to Cl)"}}}, "ground_state": {"method": "r²SCAN+rVV10", "program": "dft", "energy_above_hull_meV_per_atom": 0, "magnetic_order": "none"}, "notes_on_the_results": {"notes": ["By Löwdin's projections, Sb's valence shell holds 1.87 s and 2.03 p electrons, of which the p orbital along the axis of Vzz holds 0.74 electrons, and the two across it 0.65 each on average. These counts move charge from anions to cations, so they compare only between sites with like neighbours, and to about 0.03 electron. In our tests an imbalance of under 0.2 electron followed the gradient poorly. In a few test crystals an s electron was worth about −19 mm/s of shift, and a p electron +1."]}, "run_times": {"this_property": ["r²SCAN+rVV10 single point with electric field gradients (32 atoms, 48 k-points): 28 s on 16 vCPUs (AMD EPYC).", "r²SCAN+rVV10 single point (32 atoms, 48 k-points): 36 s on 16 vCPUs (AMD EPYC).", "Together these used 17 vCPU-minutes."]}}